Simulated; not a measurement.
{"formula": "BaSiH6", "space_group": "R-3m", "property": "spin–orbit splittings at the band edges", "method": {"name": "r²SCAN with spin–orbit coupling", "program": "dft", "known_error": "In our tests on 11 semiconductors with no atom heavier than tellurium, r²SCAN's split-off energies were typically 5% under the measured ones (in Carrier and Wei, arXiv:cond-mat/0403409), while its gaps are usually too narrow, and its spin splittings have had only one test against measurement (Sakano et al., arXiv:1205.3005)."}, "notes": ["The bands, and so the gap, were made self-consistent with spin–orbit coupling, with no atom moved.", "The crystal has an inversion, which with time reversal keeps every level twofold, so no band's spins are split.", "Coordinates of k are in the reciprocal axes of the conventional cell.", "The remaining notes are on the crystal's structure and ground state.", "The gap in r²SCAN is typically 20 to 30% too narrow, by our tests."], "caution": "The crystal's structure or ground state is in some doubt; see the notes after the results.", "values": {"r²SCAN_gap_without_the_coupling_eV": 2.51, "r²SCAN_gap_with_the_coupling_eV": 2.52, "valence_top_at": "zone-boundary point k = (0.5, 0, 0.5)", "conduction_bottom_at": "Γ", "valence_spin_splitting_meV": 0, "valence_spin_splitting_coefficient_α_eV_Å": 0, "conduction_spin_splitting_meV": 0, "conduction_spin_splitting_coefficient_α_eV_Å": 0}, "structure": {"cell": {"a": 6.861, "c": 6.567}, "sites": [["Ba", "3a", 0, 0, 0], ["Si", "3b", 0, 0, 0.5], ["H", "18h", 0.1074, 0.8926, 0.6451]], "relaxed_in": "r²SCAN", "starting_structure": "a calculated one from the Alexandria database"}, "ground_state": {"method": "r²SCAN", "program": "dft", "energy_above_hull_meV_per_atom": 18, "magnetic_order": "none"}, "notes_on_the_results": {"notes": ["Without the coupling, neither edge is a threefold level that lies clear of the other bands, so no split-off energy is given.", "The remaining notes are on the crystal's structure and ground state.", "The crystal lies 18 meV per atom above another structure of this formula, one from our own calculations in space group C2/c."]}, "run_times": {"this_property": ["r²SCAN+SOC single point with band energies (8 atoms, 5×5×5 k-mesh, with a search for the band edges over many further k-points): 3 s on 16 vCPUs (AMD EPYC)."]}}